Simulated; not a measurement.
{"formula": "Hf3Mn2Ga", "space_group": "P4/mmm", "property": "relaxed structure and formation energy", "method": {"name": "r²SCAN", "program": "dft", "known_error": "On alloys and other crystals with few anions or none in our tests, it missed measured formation enthalpies by 0.05 eV per atom and volumes by 1.5% on average. Its competing phases and elements may have used any of our builds. Put on one zero, their energies agreed within 0.13 meV per atom in nine of ten, but about one magnetic run in fifty ended in another state."}, "notes": ["A learned potential took the relaxation's first steps, and DFT finished it. No distortion of lower symmetry was looked for, except any that an order of spins or orbitals brings, so the crystal may be unstable against one.", "The values with spin–orbit coupling rest on a further run, with no atom moved. All the others leave it out.", "The hull is built from a list of measured and predicted phases of these elements, in the same method. Most of those were relaxed by a learned potential and then loosely by DFT, which in a few left the potential's cell as it was.", "In our tests the cohesive energies of 22 transition metals missed by 0.4 eV per atom on average, and a compound carries its elements' errors in proportion.", "The states at the Fermi level are averaged over about 0.1 eV.", "A label such as Hf1 counts that element's sites, in the structure's order.", "The formation energy is relative to hcp Hf, antiferromagnetic δ-Mn (lower in r²SCAN than its usual form) and α-Ga.", "Our list of phases has no other structure of this formula, so none was compared."], "values": {"formation_energy_eV_per_atom": -0.187, "energy_above_hull_meV_per_atom": 142, "cohesive_energy_eV_per_atom": 4.92, "band_gap_eV": 0.0, "states_at_fermi_level_per_eV_per_atom": 0.49, "unenhanced_sommerfeld_coefficient_mJ_per_K2_per_mol_of_atoms": 1.16, "density_g_per_cm3": 12.0, "volume_Å3_per_atom": 16.49, "magnetic_order": "none", "formation_energy_with_spin_orbit_eV_per_atom": -0.196, "band_gap_with_spin_orbit_eV": 0.0, "states_at_fermi_level_with_spin_orbit_per_eV_per_atom": 0.48, "dimensions_of_bonding": 3, "is_polar": false, "nearest_neighbours_Å": {"Hf–Mn": 2.67, "Hf–Ga": 2.87}, "neighbours": {"Hf1": "8 Mn at 2.80 Å and 6 Hf (2 at 3.03 and 4 at 3.22 Å)", "Hf2": "4 Mn at 2.67 Å, 4 Ga at 2.87 Å and 6 Hf (1 at 3.03, 4 at 3.22 and 1 at 3.48 Å)", "Mn": "8 Hf (4 at 2.67 and 4 at 2.80 Å), 1 Ga at 3.14 Å and 5 Mn (4 at 3.22 and 1 at 3.27 Å)", "Ga": "8 Hf at 2.87 Å, 2 Mn at 3.14 Å and 4 Ga at 3.22 Å"}, "lowest_mixture_of_other_formulas": [{"formula": "Hf2Ga", "space_group": "I4/mcm", "share_of_atoms": 0.5, "formation_energy_eV_per_atom": -0.466, "structure_is_from": "the Materials Project"}, {"formula": "HfMn2", "space_group": "P6_3/mmc", "share_of_atoms": 0.5, "formation_energy_eV_per_atom": -0.192, "structure_is_from": "the Materials Project"}], "energy_above_that_mixture_meV_per_atom": 142}, "structure": {"cell": {"a": 3.22, "c": 9.54}, "sites": [["Hf", "1a", 0, 0, 0], ["Hf", "2g", 0, 0, 0.3174], ["Mn", "2h", 0.5, 0.5, 0.1711], ["Ga", "1d", 0.5, 0.5, 0.5]], "relaxed_in": "r²SCAN", "before_relaxation": {"source": "a guess, made by putting other elements into a known structure and scaling its cell", "space_group": "P4/mmm", "cell": {"a": 3.244, "c": 9.403}, "sites": [["Hf", "1a", 0, 0, 0], ["Hf", "2g", 0, 0, 0.3255], ["Mn", "2h", 0.5, 0.5, 0.1719], ["Ga", "1d", 0.5, 0.5, 0.5]]}}, "notes_on_the_results": {"notes": ["This is the lowest state found from 15 collinear starts. With the two compared states relaxed and with the full k-points, this state lies 52 meV per Mn below the state whose large Mn spins are parallel."]}, "run_times": {"relaxation_and_ground_state": ["The learned potential PET-OMat, first guess at the structure, which DFT may not use (6 atoms): 7 s on 4 vCPUs (AMD EPYC).", "r²SCAN single point, 20 runs: from 6 s (6 atoms, 384 k-points, light settings) to 68 s (12 atoms, 192 k-points, spin-polarised, light settings) on 4 vCPUs (AMD EPYC), summing to 7.8 min.", "r²SCAN relaxation, 3 runs (6 atoms, spin-polarised, 6 steps): from 7 s (384 k-points) to 12 s (324 k-points) on 16 vCPUs (AMD EPYC), summing to 31 s.", "r²SCAN single point, 2 runs (spin-polarised, light settings): 31 s (6 atoms, 288 k-points) and 5.7 min (12 atoms, 144 k-points) on 4 vCPUs (AMD EPYC).", "r²SCAN single point with band energies (6 atoms, 432 k-points, bands at 211 k-points): 19 s on 4 vCPUs (AMD EPYC).", "r²SCAN single point with density of states (6 atoms, 243 k-points, 1,944-point k-mesh for the density of states): 12 s on 4 vCPUs (AMD EPYC).", "r²SCAN+SOC single point with density of states (6 atoms, 243 k-points, 1,944-point k-mesh for the density of states): 17 s on 16 vCPUs (AMD EPYC).", "Together these used 71 vCPU-minutes."]}}